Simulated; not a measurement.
{"formula": "YRh2Ge2", "space_group": "I4/mmm", "property": "plasma frequency and Fermi velocity", "method": {"name": "r²SCAN", "program": "The DFT code and BoltzTraP2 26.3.1", "known_error": "In our tests on 28 metals, its plasma frequencies missed the measured ones by 13% in the median and were mostly too high, most of all in the magnets Fe and FeSn, at 1.7 and 2.6 times the measured."}, "notes": ["BoltzTraP2 interpolated the bands from 210 irreducible k-points. The sums over the Fermi surface are at 300 K, without spin–orbit coupling. The plasma frequency is Drude's, unscreened. All electrons are taken to have one mean free path λ, which isn't calculated. Correlations that make electrons heavier are left out."], "structure": {"cell": {"a": 4.109, "c": 10.304}, "sites": [["Y", "2a", 0, 0, 0], ["Rh", "4d", 0, 0.5, 0.25], ["Ge", "4e", 0, 0, 0.3779]], "relaxed_in": "r²SCAN", "starting_structure": "a measured one from the Crystallography Open Database"}, "values": {"plasma_frequency_eV": 4.02, "rms_fermi_velocity_1e5_m_per_s": 4.59, "resistivity_times_mean_free_path_1e-16_ohm_m2": 16.3, "lowest_plasma_frequency_eV": 3.4, "highest_plasma_frequency_eV": 5.04, "resistivity_times_mean_free_path_along_best_axis_1e-16_ohm_m2": 11.4, "resistivity_times_mean_free_path_along_worst_axis_1e-16_ohm_m2": 20.8}, "ground_state": {"method": "r²SCAN", "program": "dft", "energy_above_hull_meV_per_atom": 0, "magnetic_order": "none"}, "notes_on_the_results": {"notes": ["The plasma frequency is 3.40 eV in the ab plane and 5.04 along c, with a root mean square of 4.02.", "The resistivity times λ is 20.8 × 10⁻¹⁶ Ω m² in the ab plane and 11.4 along c, with a harmonic mean of 16.3."]}, "run_times": {"this_property": ["r²SCAN single point with band energies, 3 runs (5 atoms, 512 k-points): from 7 s (bands at 89 k-points) to 11 s (bands at 320 k-points) on 4 vCPUs (AMD EPYC), summing to 27 s.", "BoltzTraP2, band interpolation and Boltzmann transport, 2 runs (5 atoms, 3 bands): 6 s (89 irreducible k-points) and 7 s (210 irreducible k-points) on 4 vCPUs (AMD EPYC).", "Together these used 2.7 vCPU-minutes."]}}